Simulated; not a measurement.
{"formula": "Sr6GeN2", "space_group": "C2/m", "property": "orbital make-up of the electronic states", "method": {"name": "r²SCAN+rVV10, with Löwdin's projections of the states", "program": "our DFT code", "known_error": "In our tests on 61 crystals, our DFT code and VASP agreed within 0.05 eV on a centre and 1 point on a share nine times in ten, but another choice of orbitals often changes a share by 10 to 60% of itself, and typically moves a centre by 0.1 eV, or by 0.3 for an early metal's d and 0.7 for a metal's p."}, "notes": ["Our DFT code projects the states on free atoms' orbitals, made orthogonal by Löwdin's method, and our own script averages over energy, so counts and shares are approximate.", "A shell's centre is the mean energy of the middle 80% of its filled states, over all its element's atoms, and its marks are the means around their 10% and 90% points. Its count includes its share of the bonds, so a formally empty shell has one too.", "What a shell has below the lowest energy that is counted, as in the 2s bands of N, O and F, is left out, so its count can be short.", "Energies are from the valence-band top, and states are counted down to −12 eV, or −17 for Ge 4s. A shell may have gaps between its marks, so its centre is a mean and needn't be a level. Weight in a distant band can pull a mark far out, and the centre too.", "The shares of the highest filled and the lowest empty state are means over any states that are degenerate with them. Those within 0.3 eV can differ, since a flatter band nearby can outweigh that state.", "The rest of the states lies in shells that aren't named, such as most elements' outer s, or in no orbital, as between the atoms. Most metals' empty p shells aren't projected on, so their neighbours' counts and shares take in part of that weight.", "The empty d shell of Sr is projected on for the shares, and not for the counts.", "The d shell of Sr is wide enough to take in part of the neighbours' states, so its weight in the filled states can be too high.", "The remaining notes are on the crystal's structure and ground state.", "r²SCAN+rVV10 can choose the wrong magnetic order, or give one to a crystal that really has none."], "structure": {"cell": {"a": 13.427, "b": 5.295, "c": 9.401, "beta": 123.09}, "sites": [["Sr", "4i", 0.0252, 0, 0.6875], ["Sr", "4i", 0.2861, 0, 0.4162], ["Sr", "4i", 0.3391, 0, 0.8957], ["Ge", "2a", 0, 0, 0], ["N", "4i", 0.1778, 0, 0.5818]], "relaxed_in": "r²SCAN+rVV10", "starting_structure": "a calculated one from the Alexandria database"}, "values": {"filled_shells": {"Ge 4s": {"electrons_per_atom": 1.7, "centre_eV": -7.44, "lower_mark_eV": -7.5, "upper_mark_eV": -6.3}, "Ge 4p": {"electrons_per_atom": 4.3, "centre_eV": -1.08, "lower_mark_eV": -2.1, "upper_mark_eV": -0.5}, "N 2p": {"electrons_per_atom": 4.9, "centre_eV": -1.73, "lower_mark_eV": -2.4, "upper_mark_eV": -1.1}}, "shares_within_0.3_eV_of_the_valence_band_top_percent": {"Sr 4d": 56, "Ge 4p": 14, "N 2p": 9, "the rest": 21}, "shares_within_0.3_eV_of_the_conduction_band_bottom_percent": {"Sr 4d": 61, "Ge 4p": 7, "N 2p": 5, "Ge 4s": 2, "the rest": 26}, "shares_of_the_highest_filled_state_percent": {"Sr 4d": 52, "Ge 4p": 20, "N 2p": 5, "the rest": 22}, "shares_of_the_lowest_empty_state_percent": {"Sr 4d": 54, "Ge 4p": 6, "N 2p": 5, "Ge 4s": 3, "the rest": 32}}, "ground_state": {"method": "r²SCAN+rVV10", "program": "our DFT code", "energy_above_hull_meV_per_atom": 85, "magnetic_order": "antiferromagnetic"}, "notes_on_the_results": {"notes": ["The remaining notes are on the crystal's structure and ground state.", "Each spin is spread over several atoms or lies between them. The spin density's absolute value adds up to 1.49 μB per formula unit, and the moments within atomic spheres, without their signs, to 0.12. The state that counts as parallel spins has a net moment of 1.70 μB per formula unit.", "Another opposed order of its spins, which wasn't relaxed, may lie as low, and would have somewhat different moments and bands."]}, "run_times": {"this_property": ["Our DFT code, r²SCAN+rVV10 single point with density of states, 2 runs (18 atoms, 72 k-points, 330-point k-mesh for the density of states, spin-polarised): 3.0 to 5.4 min each on 16 vCPUs (Intel Xeon).", "Of these, the runs added for the analysis of the shells (methods run: r²SCAN+rVV10) used 86 vCPU-minutes.", "A calculation may also rest on runs that weren't added for it."]}}